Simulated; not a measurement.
{"formula": "AlCl3", "space_group": "C2/m", "property": "relaxed structure and ground state", "method": {"name": "rev-vdW-DF2", "program": "VASP 6.6.1", "in_general": "The crystal is relaxed with density functional theory in VASP, a plane-wave PAW code, using rev-vdW-DF2, a nonlocal van der Waals functional, with spin. DFT starts from a learned potential's guess (PET-MAD or PET-OMat) where that lies near the starting structure, and from the starting structure too where the guess goes far. A few collinear magnetic orders are tried wherever a moment survives, and the relaxation keeps the starting symmetry unless such an order lowers it. All this is at 0 K, for perfectly ordered crystals, without zero-point energy, spin–orbit coupling or a Hubbard U. VASP gives the energies, forces and stresses, and our own optimiser moves the atoms and the cell, with the stress corrected for the finite cutoff."}, "structure": {"cell": {"a": 5.946, "b": 10.291, "c": 6.129, "beta": 108.42}, "sites": [["Al", "4g", 0, 0.1665, 0], ["Cl", "4i", 0.2177, 0, 0.2307], ["Cl", "8j", 0.2478, 0.1778, 0.7716]], "relaxed_in": "rev-vdW-DF2", "starting_structure": "a measured one from the Crystallography Open Database", "before_relaxation": {"space_group": "C2/m", "cell": {"a": 5.914, "b": 10.234, "c": 6.148, "beta": 108.25}, "sites": [["Al", "4g", 0, 0.1662, 0], ["Cl", "4i", 0.2147, 0, 0.2263], ["Cl", "8j", 0.2482, 0.1787, 0.7752]]}}, "values": {"volume_Å3_per_atom": 22.24, "density_g_per_cm3": 2.49, "formation_energy_eV_per_atom": -1.719, "band_gap_eV": 5.0, "least_direct_gap_eV": 5.09, "magnetic_order": "none"}, "measured": ["Measured at an unlisted temperature: a = 5.914 Å, b = 10.234 Å, c = 6.148 Å and β = 108.25° (Zhurnal Neorganicheskoi Khimii 37, 266, 1992; COD 1535669). The relaxed volume is 0.7% larger. In the measured cell, the relaxed fractional coordinates put every atom within 0.03 Å of its measured place."], "notes_on_the_results": {"notes": ["Relaxed AlCl₃: space group C2/m, 8 atoms in the primitive cell, 22.24 Å³ per atom, 2.49 g/cm³", "Neighbours: Al has 6 Cl (4 at 2.33 and 2 at 2.34 Å) [AlCl₆ octahedron, angles 85 to 94°]. Cl1 has 2 Al at 2.34 Å (94° apart). Cl2 has 2 Al at 2.33 Å (95° apart). The shortest Al–Al distance is 3.43 Å.", "The strongest bonds, judged by their lengths, form layers, and the shortest contact between those is Cl–Cl at 3.65 Å.", "Formation energy: −1.719 eV per atom, from fcc Al (space group Fm-3m) and Cl₂ molecules.", "Magnetism: no moments survive from a start with parallel spins.", "Band gap (rev-vdW-DF2): 5.00 eV, indirect, from the zone-boundary point k = (0, 1, 0) to the zone-boundary point k = (0.5, 0.5, −0.5). The least direct gap is 5.09 eV, at the zone-boundary point k = (0, 1, 0). Here k is in the reciprocal axes of the conventional cell."]}, "run_times": {"this_calculation": ["VASP, rev-vdW-DF2 single point (8 atoms, 3×3×3 k-mesh, spin-polarised, light settings): 25 s on 16 vCPUs (AMD EPYC).", "The learned potential PET-OMat, finite-difference Hessian to precondition DFT's relaxation, 2 runs (8 atoms): 12 to 17 s each on 4 vCPUs (Intel Xeon).", "VASP, rev-vdW-DF2 relaxation, 2 runs (8 atoms): 1.7 min (3×3×3 k-mesh, 5 steps) and 2.1 min (5×5×5 k-mesh, 3 steps) on 16 vCPUs (AMD EPYC).", "VASP, rev-vdW-DF2 single point with band energies (8 atoms, 60 k-points, bands at 143 k-points): 57 s on 16 vCPUs (AMD EPYC).", "Together these used 85 vCPU-minutes."]}}